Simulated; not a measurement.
{"formula": "PdGeS3", "space_group": "C2/m", "property": "self-trapping of a carrier as a small polaron", "of": {"carrier": "electron"}, "method": {"name": "r²SCAN+rVV10 supercell at one k-point, searched from several distortions in PBEsol, with the carrier's self-interaction avoided by taking its energy from an orbital of the distorted, neutral cell and its forces from a run with a twentieth of it", "program": "VASP 6.6.1, with our DFT code for the permittivities", "known_error": "In 34 cases in oxides and halides, of which only three were free holes, it agreed with measurement on whether a carrier traps itself."}, "notes": ["A starting distortion around a single atom was calculated for Pd, and for no other element.", "Only a few of the crystal's bonds and sites were distorted, so a trap elsewhere isn't ruled out.", "The remaining notes are on the crystal's structure and ground state.", "The gap in r²SCAN+rVV10 is typically 20 to 30% too narrow, by our tests."], "structure": {"cell": {"a": 14.185, "b": 3.462, "c": 9.102, "beta": 106.76}, "sites": [["Pd", "4i", 0.1137, 0, 0.4724], ["Ge", "4i", 0.4145, 0, 0.1917], ["S", "4i", 0.1289, 0, 0.9679], ["S", "4i", 0.3227, 0, 0.3543], ["S", "4i", 0.4221, 0, 0.7073]], "relaxed_in": "r²SCAN+rVV10", "starting_structure": "a calculated one from the Materials Project"}, "values": {"trapping_energy_eV": 0.0}, "ground_state": {"method": "r²SCAN+rVV10", "program": "our DFT code", "energy_above_hull_meV_per_atom": 0, "magnetic_order": "none"}, "notes_on_the_results": {"notes": ["The supercell has 50 atoms, and its images lie 9.9 Å apart. In that cell, at one mean-value k-point, away from Γ, VASP relaxed two starting distortions with PBEsol, in which none bound the electron, and then the likeliest of them with r²SCAN+rVV10. In r²SCAN+rVV10, at that k-point, the undistorted cell's lowest empty orbital is 53% on Pd and 44% on S, counting only what lies within spheres about the atoms, which would miss much of it if it is s-like.", "No self-trapped electron was found. From the likeliest starting structure it spread too far to count as localised in both functionals, even when the forces that it exerts on the atoms were artificially increased. So the trapping energy is given as 0. A large polaron, wider than the cell, isn't ruled out."]}, "run_times": {"this_property": ["Our DFT code, r²SCAN single point, 2 runs (10 atoms): 12 s (60 k-points) and 22 s (225 k-points) on 4 vCPUs (AMD EPYC).", "Our DFT code, r²SCAN single point with band energies (10 atoms, 60 k-points, bands at 104 k-points): 7 s on 16 vCPUs (AMD EPYC).", "Our DFT code, r²SCAN single point with band energies, 2 runs (10 atoms, 60 k-points): 12 s (bands at 56 k-points) and 12 s (bands at 52 k-points) on 4 vCPUs (AMD EPYC).", "Our DFT code, r²SCAN DFPT Γ-point phonons, permittivity and Born charges with their ground state (10 atoms, 81 k-points, 192-point k-mesh for the density and further k-points of its own for the field's response): 65 s on 16 vCPUs (AMD EPYC).", "pydefect, finite-size charge corrections, 2 runs: 3 s each on 4 vCPUs."]}}